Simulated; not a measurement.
{"formula": "Y4MgS7", "space_group": "Cm", "property": "refractive index and optical absorption", "method": {"name": "r²SCAN by independent particles, moved to HSE06's gap, without excitons, local fields, phonons or spin–orbit coupling", "program": "dft", "known_error": "In our tests on 54 crystals with direct gaps over 1.2 eV, it missed the refractive index measured below the gap by 3% on average, while Abbe numbers were about a quarter too high, and absorption near the edge was often only half the measured."}, "notes": ["The onsets share the error of HSE06's gap. In our tests on 150 semiconductors to which it gave 1 to 4 eV, HSE06 missed the measured gap by 0.3 eV on average, and was up to about 1 eV too narrow in ionic ones.", "Coordinates of k are in the reciprocal axes of the conventional cell.", "The remaining notes are on the crystal's structure and ground state.", "The gap in r²SCAN is typically 20 to 30% too narrow, by our tests."], "values": {"refractive_index_at_long_wavelengths": 2.47, "electronic_permittivity": 6.08, "refractive_index_at_589_nm": 2.62, "refractive_index_at_589_nm_by_polarisation": {"at 28° from c": 2.57, "at 13° from a": 2.62, "along b": 2.67}, "birefringence_at_long_wavelengths": 0.084, "birefringence_at_589_nm": 0.102, "abbe_number": null, "onset_of_direct_absorption_at_1_per_μm_eV": 2.83, "onset_above_band_gap_eV": 0.99, "onset_of_direct_absorption_at_10_per_μm_eV": 3.67, "direct_absorption_at_589_nm_per_μm": 0, "efficiency_of_an_ideal_solar_cell_0.5_μm_thick_by_direct_absorption_percent": 6.7}, "structure": {"cell": {"a": 12.589, "b": 3.804, "c": 11.485, "beta": 105.22}, "sites": [["Y", "2a", 0, 0, 0], ["Y", "2a", 0.1176, 0, 0.4375], ["Y", "2a", 0.307, 0, 0.2018], ["Y", "2a", 0.6929, 0, 0.7961], ["Mg", "2a", 0.89, 0, 0.5844], ["S", "2a", 0.0378, 0, 0.7831], ["S", "2a", 0.2718, 0, 0.6515], ["S", "2a", 0.3394, 0, 0.953], ["S", "2a", 0.5048, 0, 0.516], ["S", "2a", 0.6602, 0, 0.0577], ["S", "2a", 0.7479, 0, 0.366], ["S", "2a", 0.9636, 0, 0.2211]], "relaxed_in": "r²SCAN", "starting_structure": "a calculated one from the Materials Project"}, "ground_state": {"method": "r²SCAN", "program": "dft", "energy_above_hull_meV_per_atom": 24, "magnetic_order": "none"}, "notes_on_the_results": {"notes": ["Every transition is moved up by 0.51 eV, which makes the least direct gap 2.29 eV, as in HSE06. The band gap in HSE06 is 1.83 eV, and without phonons nothing is absorbed between the two.", "The transition across r²SCAN's least direct gap, at a point near k = (0.85, 0, −0.08), is weak: its Kane energy 2|p|²/m is 0.07 eV, as a mean over polarisations. The first transition at that point whose mean Kane energy is 1 eV or more lies 1.41 eV higher.", "Direct absorption that is under 1 per μm, but can still matter in a thick piece, begins at the least direct gap of 2.29 eV.", "Some polarisation reaches 1 per μm at 2.81 eV, and at 2.93 eV all of them do, a spread of 0.12 eV. The first polarisation lies along b and the last at 7° from c, 90° apart.", "Up to 9 eV, the mean ε₂, smoothed, has a peak of 8.9 at 6.4 eV.", "The mean index rises by 0.1381 from 656 to 486 nm, for an Abbe number of 11.7, which doesn't count, since the crystal absorbs at or near those wavelengths.", "Sunlight (AM1.5G) offers 18.8 mA/cm² above the band gap of 1.83 eV, of which a film 500 nm thick on a mirror, with no reflection at its front, absorbs 4.9 by direct transitions. With only the radiative loss of a perfect absorber with that gap, a film's efficiency would be 6.7%. With so indirect a gap a real film also absorbs with a phonon's help, as silicon does, and could be far more efficient."]}, "run_times": {"this_property": ["HSE06 single point with band energies (12 atoms, 80 k-points, bands at 3 k-points): 74 s on 16 vCPUs (AMD EPYC).", "r²SCAN single point with independent-particle optics, 2 runs (12 atoms, 80 k-points): 33 s (1 k-point for the optics, 41 empty bands) and 5.7 min (71 empty bands) on 4 vCPUs (AMD EPYC).", "Together these used 45 vCPU-minutes."]}}